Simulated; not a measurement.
{"formula": "MnNbF6", "space_group": "Fm-3m", "property": "magnetic ordering temperature, exchange couplings and magnons", "method": {"name": "r²SCAN+U (U = 1.7 eV on Mn) fit to collinear orders' energies, with a classical Monte Carlo", "program": "The DFT code and UppASD 6.0.2", "known_error": "On oxides and fluorides with a U it was mostly too low, and came within a quarter of the measured ordering temperature for 7 of 9 in our first test but only 1 of 11 in a second, where it gave 0.1 to 2 times the measured one, and it was far too high for a ferromagnetic iodide."}, "notes": ["The couplings are from the energies of collinear orders, with the relaxed crystal held. 14 runs were made, in cells of up to 32 atoms. The k-meshes have 32 to 125 points.", "The Curie–Weiss temperature is much rougher than an ordering temperature, and can have the wrong sign where couplings compete.", "With a U the couplings and magnons may still be too strong. Classical spins order too low, which can hide that in the temperature.", "The remaining notes are on the crystal's structure and ground state.", "r²SCAN+U can choose the wrong magnetic order, or give one to a crystal that really has none."], "caution": "Some of these results are doubtful; see the notes after them.", "values": {"neel_temperature_K": null}, "structure": {"cell": {"a": 8.187}, "sites": [["Mn", "4a", 0, 0, 0], ["Nb", "4b", 0.5, 0.5, 0.5], ["F", "24e", 0.2576, 0, 0]], "relaxed_in": "r²SCAN+U (U = 1.7 eV on Mn)", "starting_structure": "a calculated one from the Materials Cloud three-dimensional crystals database, as copied in the data set Massive Atomic Diversity"}, "ground_state": {"method": "r²SCAN+U", "program": "dft", "energy_above_hull_meV_per_atom": 7, "magnetic_order": "antiferromagnetic"}, "notes_on_the_results": {"notes": ["The fit is too poor for any of the figures below to be given as a value. Such a misfit comes from couplings of more than two spins, from orbitals that are filled differently in different orders, or from longer couplings than could be fitted.", "They are fitted to E = −Σ J e·e over pairs of unit vectors, so a positive J favours parallel spins. There are 6 couplings, out to 8.2 Å, which take in those of longer bonds. Of the couplings, 2 are too small to tell from none, and taken as none. The fit misses the energies by 8.4 meV per spin, where those energies span 120 meV per spin. The spins are Mn 5.0 and Nb 1.0 μB, by the orders' net moments.", "The chief couplings in meV, each with the first atom's number of such neighbours and how their spins lie: Mn–Nb −13.3 (6 at 4.09 Å, 67% opposed), +5.2 (8 at 7.09 Å, parallel); Mn–Mn −13.6 (12 at 5.79 Å, 67% opposed), +8.6 (6 at 8.19 Å, parallel).", "All of one atom's couplings add up to: Mn +174, Nb +68.3 meV. In such a sum each counts as positive where it favours this order. In the model, parallel spins lie 108 meV per spin above this order, with the structure held.", "In the model this order is stable against every small turn, so no spiral, canting or other order lies lower.", "In a classical Monte Carlo (UppASD) it orders at 385 K, against 540 K in mean field. Couplings that oppose this order cancel 31% of those that favour it. The Monte Carlo's figure is sensitive to errors in that share. The Curie–Weiss temperature is −471 K.", "Magnons, by UppASD's linear spin-wave theory without anisotropy: their band is 164 meV wide, and long waves travel at 43 km/s.", "With the same couplings, quantum spins that all had one S would have mean-field and Curie–Weiss temperatures (S + 1)/S times as large as these classical ones. But the model's moments differ in size, and if the real spins do too, no such factor holds.", "The remaining notes are on the crystal's structure and ground state.", "The crystal lies 7 meV per atom above another structure of this formula, a measured one (COD 1507759) in space group R-3.", "A distortion to a lower symmetry shifts atoms by up to 0.05 Å, which is averaged out in the structure that is given.", "The crystal has moments on Nb, which has no U, and in our tests on such compounds the gap in r²SCAN+U was typically a third of HSE06's."]}, "run_times": {"this_property": ["r²SCAN+U single point, 12 runs (spin-polarised): from 6 s (8 atoms, 5×5×5 k-mesh) to 30 s (16 atoms, 64 k-points) on 4 vCPUs (AMD EPYC), summing to 3.5 min.", "r²SCAN+U single point, 2 runs (32 atoms, 32 k-points, spin-polarised): 30 to 65 s each on 16 vCPUs (AMD EPYC).", "UppASD, classical Heisenberg Monte Carlo temperature scan with the model's ground state and spin waves (4 spins and 46 couplings per cell, supercells of some thousands of spins): 18 s on 16 vCPUs (Intel Xeon).", "Together these used 44 vCPU-minutes."]}}